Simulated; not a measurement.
{"material": "rock-salt MgO with 1 Sc for Mg and 1 N for O in 16 formula units, in the lowest arrangement found, stress-free", "wanted": "its permittivity, soft modes and gap, as a capacitor's dielectric", "series": ["rock-salt MgO with 1 M for Mg and 1 N for O in 16 formula units, in the lowest arrangement found, stress-free: M changes", "rock-salt MgO with n times 1 Sc for Mg and 1 N for O, in the lowest arrangement found, stress-free: the share changes", "rock-salt MgO with 1 Sc for Mg in 16 formula units, made neutral, in the lowest arrangement found, stress-free: what makes it neutral changes"], "method": "Plane-wave PAW DFT in VASP 6.6.1 (a patched build, r10), at 0 K and without spin, in a neutral periodic cell, Mg₁₅ScO₁₅N. It has a cutoff of 600 eV, mostly the GW potentials, a correction for Pulay stress, and 16 k-points, moved a quarter of a step off Γ. The learned potential PET-MAD relaxed all 3 distinct arrangements of the added and missing atoms. It then searched for distortions from 40 shaken starts, and PBEsol relaxed its lowest minimum. Each functional relaxed the atoms and the lattice itself, and went on downhill wherever a vibration at Γ was unstable, alone or with a strain, whose stiffness was taken from the learned potential. So only distortions with this cell's period were tried. Force constants are by central differences: along all 93 directions in PBEsol, and along the soft and polar ones (6 in r²SCAN+rVV10 and 6 in the LDA) in the others, with PBEsol's between the rest. Optical permittivities and Born charges are by perturbation theory, which VASP doesn't have for meta-GGAs. So each permittivity that is labelled r²SCAN+rVV10 has that functional's structure and forces, but PBEsol's optical part and Born charges on that structure. For fields of 1 MV/cm, the atoms are relaxed at fixed strain under the field's forces on their zero-field Born charges, with the symmetry that the field leaves. Gaps are on a finer mesh through Γ. A hybrid's is for the r²SCAN+rVV10 structure, as PBEsol's gap there plus the hybrid's change from it on a coarse mesh. The dielectric-dependent hybrid is PBE0 with its share of exact exchange set to 1 over PBEsol's mean optical permittivity there.", "definitions": "Permittivities are relative and at fixed strain, for one domain with classical ions at 0 K, and have no part from moving walls, hopping defects or carriers. a, b and c are the conventional axes of the ideal rock-salt structure, as this cell deforms them. Where it shears them, values along a, b and c are along the three perpendicular directions that lie nearest to them. A mean is a third of the trace. A numerical range is for every force constant being 0.1 eV/Å² stiffer or softer, and a permittivity is given as over a value where a direction that carries a dipole is too flat to resolve. The permittivity between two fields is the change in electric displacement over the change in field, each applied to the relaxed cell. An axis's soft mode is the lowest transverse vibration that gives at least a tenth of the ions' permittivity along it, or else the one that gives most. Where several give about a tenth, a slight change in the forces can change which that is. A negative frequency is an imaginary one. A polar distortion is one that allows a polarisation which the ions on their ideal sites wouldn't, and may be only a dopant's off-centring. Shifts are from the nearest ideal sites, less the anions' mean shift. Their polarisation has no part from the electrons, and includes that of the atoms that move around a dopant or vacancy, which isn't ferroelectricity. Space groups hold within 0.012 Å, and coordinations are Hoppe's effective ones. A cell's framework is the bonds of the cations on Mg's sites, up to 1.3 times each one's mean length. The cell counts as its phase while it keeps most of the ideal framework's bonds, gains few others, and keeps roughly its shape, so it may be tilted, distorted, or rebuilt around a dopant.", "known_errors": ["Against measurements, where the first method is judged by marks that were set beforehand. In these checks alone, a cell with any polar distortion counts as having a 1/ε of 0, since none of the measured crystals is ferroelectric.", "1/ε of rock-salt oxides at room temperature, in r²SCAN+rVV10, PBEsol and the LDA: 4 values are off by a mean 20%, 32% and 29%, or with signs −18%, −32% and −27% (mark 20%). That passes.", "1/ε between undoped oxides or their axes, in r²SCAN+rVV10, PBEsol and the LDA: 20 changes are off by 23%, 24% and 26% of their mean size (mark 50%); the sign is right in 20, 20 and 20 of 20 (mark 80%). That passes. Scored again afterwards, with each polar cell's own permittivity: 20 changes are off by 24%, 26% and 26% of their mean size; the sign is right in 20, 19 and 20 of 20.", "1/ε with doping or alloying, in rutile, perovskites and MgO, where Al in rutile has only a sign, in r²SCAN+rVV10, PBEsol and the LDA: 7 changes are off by 132%, 122% and 136% of their mean size (mark 50%); the sign is right in 8, 5 and 7 of 10 (mark 80%). That misses. Scored again afterwards, with each polar cell's own permittivity: 7 changes are off by 62%, 72% and 63% of their mean size; the sign is right in 8, 6 and 7 of 10.", "The permittivity in a field has no check against measurements for such oxides.", "Undoped oxides' soft modes at room temperature, in r²SCAN+rVV10, PBEsol and the LDA: 11 values are off by a mean 17%, 27% and 15%, or with signs −14%, −27% and −9% (mark 15%). That misses.", "Undoped oxides' lattice constants at room temperature, in r²SCAN+rVV10, PBEsol and the LDA: 12 values are off by a mean 0.2%, 0.3% and 1.2%, or with signs −0.2%, −0.3% and −1.2% (mark 0.5%). That passes.", "Undoped oxides' optical permittivity, which for the first method is PBEsol's on its structure, in r²SCAN+rVV10, PBEsol and the LDA: 7 values are off by a mean 15%, 16% and 15%, or with signs 15%, 16% and 15% (mark 10%). That misses.", "Undoped oxides' gaps, mostly optical ones, in HSE06, the dielectric-dependent hybrid, r²SCAN+rVV10, PBEsol and the LDA: 18 values are off by a mean 8%, 6%, 29%, 42% and 40%, or with signs −2.6%, 3.0%, −29%, −42% and −40% (mark 10%); 11 changes are off by 38%, 20%, 38%, 48% and 43% of their mean size (mark 50%); the sign is right in 10, 11, 10, 9 and 10 of 11 (mark 80%). That passes.", "Measured films of about Mg₁₃Be₃O₁₆ have a permittivity of 18 (Lee and others), nearly twice MgO's, which this method misses: r²SCAN+rVV10 gives about 9.6, against MgO's 9.5.", "A finer k-mesh moved a soft mode's force constant by up to 0.1 eV/Å² in rutile, anatase and SrTiO₃, which is about 3% of a permittivity of 100, and 30% of one of 1,000. Equivalent axes can differ by as much. Four cases were repeated whole on finer meshes, which moved their gaps by under 1%.", "In the first 63 repeats in Quantum ESPRESSO, with other potentials, PBEsol's 1/ε differed by a median 3%. Soft crystals differed more: KTaO₃'s permittivity was about 330 here and 2,500 there, and BaO's 109 and 75.", "A doped cell is one arrangement, and not an average over them. So the arrangement, and the cell's shape, can decide the sign of a change, and of a trend with the share.", "The learned potential slightly favours polar forms. Of the first 135 cells that were searched again from another seed, two ended lower, by 1 and 4 meV per formula unit. "], "static_permittivity_along_a_b_c": {"r²SCAN+rVV10": [10.9, 10.6, 10.6], "PBEsol": [11.7, 11.3, 11.3], "LDA": [10.9, 10.6, 10.6]}, "mean_static_permittivity": {"r²SCAN+rVV10": 10.7, "PBEsol": 11.4, "LDA": 10.7}, "optical_permittivity_along_a_b_c": {"PBEsol on the r²SCAN+rVV10 structure": [3.5, 3.38, 3.38], "PBEsol": [3.52, 3.4, 3.4], "LDA": [3.45, 3.33, 3.33]}, "along a (the most polarisable axis in PBEsol)": {"static_permittivity's_numerical_range": {"r²SCAN+rVV10": [10.9, 11.0], "PBEsol": [11.6, 11.8], "LDA": [10.8, 11.0]}, "permittivity_between_fields_of_±1_MV_per_cm": {"r²SCAN+rVV10": 11.0, "PBEsol": 11.7, "LDA": 10.9}, "polarisation_gained_in_each_field_uC_per_cm2": {"r²SCAN+rVV10": [0.88, 0.88], "PBEsol": [0.94, 0.94], "LDA": [0.88, 0.88]}, "energy_stored_in_each_field_J_per_cm3": {"r²SCAN+rVV10": [0.44, 0.44], "PBEsol": [0.47, 0.47], "LDA": [0.44, 0.44]}}, "soft_mode_along_a_b_c_per_cm": {"r²SCAN+rVV10": [370, 395, 395], "PBEsol": [353, 377, 377], "LDA": [370, 396, 396]}, "its_share_of_the_ions'_permittivity": {"r²SCAN+rVV10": [0.28, 0.52, 0.52], "PBEsol": [0.34, 0.6, 0.6], "LDA": [0.23, 0.47, 0.47]}, "the_cell's_lowest_and_highest_optical_vibration_per_cm": {"PBEsol": [230, 701]}, "gap_eV": {"r²SCAN+rVV10": 4.87, "PBEsol": 3.93, "LDA": 4.25, "HSE06": 5.66, "dielectric-dependent hybrid": 6.8}, "dielectric-dependent_hybrid's_share_of_exact_exchange": 0.292, "space_group": {"r²SCAN+rVV10": "I4mm, whose arrangement is itself polar", "PBEsol": "I4mm, whose arrangement is itself polar", "LDA": "I4mm, whose arrangement is itself polar"}, "a_b_c_A": {"r²SCAN+rVV10": [4.22, 4.218, 4.218], "PBEsol": [4.241, 4.238, 4.238], "LDA": [4.193, 4.189, 4.189]}, "angles_deg": {"r²SCAN+rVV10": [90.0, 90.0, 90.0], "PBEsol": [90.0, 90.0, 90.0], "LDA": [90.0, 90.0, 90.0]}, "volume_per_formula_unit_A3": {"r²SCAN+rVV10": 18.77, "PBEsol": 19.04, "LDA": 18.4}, "mean_polar_shift_of_Mg_along_a_b_c_A": {"r²SCAN+rVV10": [-0.004, 0.0, 0.0], "PBEsol": [-0.004, 0.0, 0.0], "LDA": [-0.004, 0.0, 0.0]}, "polarisation_of_the_ions'_shifts_by_formal_charges_uC_per_cm2": {"r²SCAN+rVV10": 2.2, "PBEsol": 2.2, "LDA": 2.2}, "what_explains_them_in_r²SCAN+rVV10": {"by_element": {"Mg": {"mean_bond_A": 2.108, "shortest_bond_A": 2.076, "coordination": 6.0, "largest_shift_A": 0.03, "mean_PBEsol_born_charge_along_a_b_c_e": [1.98, 1.99, 1.99]}, "Sc": {"mean_bond_A": 2.116, "shortest_bond_A": 2.006, "coordination": 5.8, "largest_shift_A": 0.09, "mean_PBEsol_born_charge_along_a_b_c_e": [3.7, 3.16, 3.16]}, "O": {"largest_shift_A": 0.03, "mean_PBEsol_born_charge_along_a_b_c_e": [-2.03, -2.06, -2.06]}, "N": {"largest_shift_A": 0.01, "mean_PBEsol_born_charge_along_a_b_c_e": [-3.02, -2.04, -2.04]}}, "framework's_bonds": {"ideal": 96, "lost": 0, "new": 0}, "valence_edge": {"over_the_mean_potential_at_the_oxygen_cores_eV": 122.29, "elements'_shares": {"N": 0.55, "O": 0.32, "Sc": 0.07, "Mg": 0.06}}, "conduction_edge": {"over_the_mean_potential_at_the_oxygen_cores_eV": 127.17, "elements'_shares": {"O": 0.48, "Mg": 0.47}}}, "changes": {"from": "rock-salt MgO, stress-free", "1000 over the mean static permittivity": {"r²SCAN+rVV10": -12.4, "PBEsol": -11.7, "LDA": -12.7, "methods_agree_on_the_sign": "yes"}, "the permittivity between fields of ±1 MV/cm along the most polarisable axis": {"r²SCAN+rVV10": 1.53, "PBEsol": 1.6, "LDA": 1.5, "methods_agree_on_the_sign": "yes"}, "the gap, in eV": {"r²SCAN+rVV10": -0.88, "PBEsol": -0.72, "LDA": -0.79, "HSE06": -1.0, "dielectric-dependent hybrid": -1.31, "methods_agree_on_the_sign": "yes"}}, "r²SCAN+rVV10_structure": {"cell_A": [[4.22, 4.218, 4.218], [4.22, 4.218, -4.218], [-4.22, 4.218, -4.218]], "fractional_positions": {"Mg": "0.2503 0.9969 0.7534; 0.0000 0.2500 0.2500; 0.0056 0.9972 0.0028; 0.2503 0.2466 0.0031; 0.0000 0.7500 0.7500; 0.9944 0.5029 0.4971; 0.2488 0.5024 0.2464; 0.2488 0.7536 0.4976; 0.5000 0.9972 0.4971; 0.7497 0.9969 0.2527; 0.7512 0.2511 0.4976; 0.7512 0.5024 0.7489; 0.5000 0.7538 0.2462; 0.5000 0.5029 0.0028; 0.7497 0.7473 0.0031", "Sc": "0.5000 0.2399 0.7601", "O": "0.0000 0.0001 0.4999; 0.9947 0.2526 0.7474; 0.0000 0.5001 0.9999; 0.2472 0.0011 0.2517; 0.5000 0.5036 0.4964; 0.0053 0.7472 0.2528; 0.2474 0.5051 0.7475; 0.2474 0.2525 0.4949; 0.5000 0.2526 0.2528; 0.7526 0.0000 0.7475; 0.5000 0.7472 0.7474; 0.2472 0.7483 0.9989; 0.7528 0.4955 0.2517; 0.7526 0.2525 0.0000; 0.7528 0.7483 0.5045", "N": "0.5000 0.0023 0.9977"}}, "run_times": ["a search with the learned potential PET-MAD (32 atoms): 64 s on 16 vCPUs (Intel Xeon).", "PBEsol relaxation in VASP, 2 runs (32 atoms): 130 to 135 s each on 32 vCPUs (AMD EPYC, Intel Xeon).", "PBEsol forces on displaced atoms in VASP, 3 runs (32 atoms): 502 to 631 s each on 32 vCPUs (AMD EPYC).", "r²SCAN+rVV10 relaxation in VASP (32 atoms): 684 s on 32 vCPUs (AMD EPYC).", "PBEsol permittivity and Born charges by perturbation theory in VASP, 2 runs (32 atoms): 400 to 622 s each on 32 vCPUs (AMD EPYC).", "r²SCAN+rVV10 forces on displaced atoms in VASP, 2 runs (32 atoms): 389 to 398 s each on 32 vCPUs (AMD EPYC, Intel Xeon).", "r²SCAN+rVV10 relaxation under constant forces in VASP, 2 runs (32 atoms): 342 to 502 s each on 32 vCPUs (AMD EPYC, Intel Xeon).", "r²SCAN+rVV10 levels on a fine mesh in VASP (32 atoms): 135 s on 32 vCPUs (Intel Xeon).", "PBEsol relaxation under constant forces in VASP, 2 runs (32 atoms): 81 to 106 s each on 32 vCPUs (Intel Xeon).", "PBEsol levels on a fine mesh in VASP, 2 runs (32 atoms): 103 to 124 s each on 32 vCPUs (AMD EPYC).", "LDA relaxation in VASP (32 atoms): 84 s on 32 vCPUs (AMD EPYC).", "LDA forces on displaced atoms in VASP (32 atoms): 140 s on 32 vCPUs (AMD EPYC).", "LDA permittivity and Born charges by perturbation theory in VASP (32 atoms): 445 s on 32 vCPUs (AMD EPYC).", "LDA relaxation under constant forces in VASP, 2 runs (32 atoms): 71 to 117 s each on 32 vCPUs (Intel Xeon).", "LDA levels on a fine mesh in VASP (32 atoms): 98 s on 32 vCPUs (AMD EPYC).", "HSE06 single point in VASP (32 atoms): 533 s on 32 vCPUs (Intel Xeon).", "dielectric-dependent hybrid single point in VASP (32 atoms): 676 s on 32 vCPUs (AMD EPYC)."]}